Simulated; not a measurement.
{"formula": "C2H5N4O3PZn", "space_group": "P2_1/c", "property": "orbital make-up of the electronic states", "method": {"name": "r²SCAN+rVV10, with Löwdin's projections of the states", "program": "our DFT code", "known_error": "In our tests on 61 crystals, our DFT code and VASP agreed within 0.05 eV on a centre and 1 point on a share nine times in ten, but another choice of orbitals often changes a share by 10 to 60% of itself, and typically moves a centre by 0.1 eV, or by 0.3 for an early metal's d and 0.7 for a metal's p."}, "notes": ["Our DFT code projects the states on free atoms' orbitals, made orthogonal by Löwdin's method, and our own script averages over energy, so counts and shares are approximate.", "A shell's centre is the mean energy of the middle 80% of its filled states, over all its element's atoms, and its marks are the means around their 10% and 90% points. Its count includes its share of the bonds, so a formally empty shell has one too.", "What a shell has below the lowest energy that is counted, as in the 2s bands of N, O and F, is left out, so its count can be short.", "In our tests against measurement (in arXiv:1505.05245 and arXiv:2007.11150), r²SCAN put the d states of Zn and Cd 1.6 to 3.2 eV too high.", "Energies are from the valence-band top, and states are counted down to −12 eV, or −17 for Zn 3d. A shell may have gaps between its marks, so its centre is a mean and needn't be a level. Weight in a distant band can pull a mark far out, and the centre too.", "The shares of the highest filled and the lowest empty state are means over any states that are degenerate with them. Those within 0.3 eV can differ, since a flatter band nearby can outweigh that state.", "The rest of the states lies in shells that aren't named, such as most elements' outer s, or in no orbital, as between the atoms. Most metals' empty p shells aren't projected on, so their neighbours' counts and shares take in part of that weight.", "The remaining notes are on the crystal's structure and ground state.", "The gap in r²SCAN+rVV10 is typically 20 to 30% too narrow, by our tests."], "structure": {"cell": {"a": 9.785, "b": 7.895, "c": 9.186, "beta": 103.49}, "sites": [["Zn", "4e", 0.1791, 0.098, 0.4633], ["C", "4e", 0.3351, 0.6261, 0.5136], ["C", "4e", 0.4727, 0.2034, 0.4373], ["P", "4e", 0.0187, 0.1771, 0.7092], ["O", "4e", 0.0652, 0.204, 0.8782], ["O", "4e", 0.1269, 0.5964, 0.8341], ["O", "4e", 0.1298, 0.0751, 0.6534], ["N", "4e", 0.2372, 0.5502, 0.5684], ["N", "4e", 0.3498, 0.5858, 0.377], ["N", "4e", 0.3723, 0.1444, 0.4658], ["N", "4e", 0.4194, 0.7393, 0.6023], ["H", "4e", -0.008, 0.6632, 0.3589], ["H", "4e", 0.1677, 0.0295, 0.0022], ["H", "4e", 0.2199, 0.5851, 0.669], ["H", "4e", 0.273, 0.5177, 0.307], ["H", "4e", 0.4054, 0.663, 0.3241]], "relaxed_in": "r²SCAN+rVV10", "starting_structure": "a measured one from the Crystallography Open Database"}, "values": {"filled_shells": {"Zn 3d": {"electrons_per_atom": 9.9, "centre_eV": -4.21, "lower_mark_eV": -6.0, "upper_mark_eV": -2.1}, "C 2p": {"electrons_per_atom": 2.0, "centre_eV": -5.29, "lower_mark_eV": -9.4, "upper_mark_eV": -2.8}, "P 3p": {"electrons_per_atom": 1.5, "centre_eV": -5.5, "lower_mark_eV": -7.4, "upper_mark_eV": -2.7}, "O 2p": {"electrons_per_atom": 5.1, "centre_eV": -2.97, "lower_mark_eV": -6.7, "upper_mark_eV": -0.8}, "N 2p": {"electrons_per_atom": 4.0, "centre_eV": -4.19, "lower_mark_eV": -9.3, "upper_mark_eV": -0.3}, "H 1s": {"electrons_per_atom": 0.6, "centre_eV": -6.39, "lower_mark_eV": -9.7, "upper_mark_eV": -1.5}}, "shares_within_0.3_eV_of_the_valence_band_top_percent": {"N 2p": 90, "O 2p": 6, "Zn 3d": 2, "C 2p": 1, "the rest": 1}, "shares_within_0.3_eV_of_the_conduction_band_bottom_percent": {"C 2p": 50, "N 2p": 36, "H 1s": 1, "P 3p": 1, "O 2p": 1, "the rest": 11}, "shares_of_the_highest_filled_state_percent": {"N 2p": 88, "O 2p": 8, "Zn 3d": 2, "C 2p": 1, "the rest": 1}, "shares_of_the_lowest_empty_state_percent": {"C 2p": 50, "N 2p": 34, "P 3p": 1, "O 2p": 1, "H 1s": 1, "the rest": 13}}, "ground_state": {"method": "r²SCAN+rVV10", "program": "our DFT code", "energy_above_hull_meV_per_atom": 119, "magnetic_order": "none"}, "run_times": {"this_property": ["Our DFT code, r²SCAN+rVV10 single point with density of states (64 atoms, 36 k-points, 294-point k-mesh for the density of states): 1.9 min on 16 vCPUs (AMD EPYC)."]}}